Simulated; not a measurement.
{"formula": "K3Tl3MnBr8", "space_group": "R-3m", "property": "relaxed structure and formation energy", "method": {"name": "r²SCAN+U+rVV10 (U = 1.7 eV on Mn)", "program": "our DFT code", "known_error": "On oxides and halides with a U in our tests, it missed measured formation enthalpies by 0.03 eV per atom and volumes by 2% on average. Its competing phases and elements may have used any of our builds. Put on one zero, their energies agreed within 0.13 meV per atom in nine of ten, but about one magnetic run in fifty ended in another state."}, "notes": ["A learned potential took the relaxation's first steps, and DFT finished it. No distortion of lower symmetry was looked for, except any that an order of spins or orbitals brings, so the crystal may be unstable against one.", "The values with spin–orbit coupling rest on a further run, with no atom moved and the spins started along c. All the others leave it out. In our tests on six compounds, our DFT code and VASP differed by 0.01 eV per atom on average in the coupling's effect on the formation energy.", "The hull is built from a list of measured and predicted phases of these elements, in the same method. Most of those were relaxed by a learned potential and then loosely by DFT, which in a few left the potential's cell as it was.", "The energies of the metals with a U, and of O₂, F₂ and Cl₂, each have a shift that is fitted to measured formation enthalpies.", "A label such as Br1 counts that element's sites, in the structure's order.", "The formation energy is relative to bcc K, hcp Tl, Mn's fitted energy and solid Br₂.", "Our list of phases has no other structure of this formula, so none was compared.", "In our tests on five chlorides and bromides, the gap in r²SCAN with a U was up to 1.5 eV too narrow.", "With spin–orbit coupling a gap in r²SCAN+U+rVV10 is usually too narrow, so it needn't be nearer the real one than the gap without.", "r²SCAN+U+rVV10 can choose the wrong magnetic order, or give one to a crystal that really has none."], "caution": "Some of these results are doubtful; see the notes after them.", "values": {"formation_energy_eV_per_atom": -1.393, "energy_above_hull_meV_per_atom": 41, "band_gap_eV": 3.81, "gap_is_direct": false, "least_direct_gap_eV": 3.83, "density_g_per_cm3": 4.31, "volume_Å3_per_atom": 36.56, "magnetic_order": "ferromagnetic", "kind_of_order_is_decided_in_this_method": false, "net_moment_μB_per_formula_unit": 5.0, "formation_energy_with_spin_orbit_eV_per_atom": -1.356, "band_gap_with_spin_orbit_eV": 3.53, "dimensions_of_bonding": 3, "is_polar": false, "nearest_neighbours_Å": {"Mn–Br": 2.74, "K–Br": 3.21, "Tl–Br": 3.29}, "neighbours": {"K": "6 Br (2 at 3.21 and 4 at 3.26 Å) [KBr₆ octahedron, angles 73 to 107°]", "Tl": "6 Br (2 at 3.29 and 4 at 3.31 Å) [TlBr₆ octahedron, angles 72 to 108°]", "Mn": "6 Br at 2.74 Å [MnBr₆ octahedron]", "Br1": "3 K at 3.21 Å and 3 Tl at 3.29 Å", "Br2": "1 Mn at 2.74 Å, 2 K at 3.26 Å and 2 Tl at 3.31 Å"}, "lowest_mixture_of_other_formulas": [{"formula": "K4MnBr6", "space_group": "R-3c", "share_of_atoms": 0.489, "formation_energy_eV_per_atom": -1.795, "structure_is_from": "the Materials Project"}, {"formula": "TlBr", "space_group": "Pm-3m", "share_of_atoms": 0.4, "formation_energy_eV_per_atom": -0.954, "structure_is_from": "the Materials Project"}, {"formula": "KMnBr3", "space_group": "Pnma", "share_of_atoms": 0.111, "formation_energy_eV_per_atom": -1.572, "structure_is_from": "the Materials Project"}], "energy_above_that_mixture_meV_per_atom": 41}, "structure": {"cell": {"a": 9.133, "c": 22.776}, "sites": [["K", "9d", 0.5, 0, 0.5], ["Tl", "9e", 0.5, 0, 0], ["Mn", "3b", 0, 0, 0.5], ["Br", "6c", 0, 0, 0.2473], ["Br", "18h", 0.1416, 0.8584, 0.5693]], "relaxed_in": "r²SCAN+U+rVV10 (U = 1.7 eV on Mn)", "before_relaxation": {"source": "a calculated one from the Alexandria database", "space_group": "R-3m", "cell": {"a": 9.338, "c": 23.088}, "sites": [["K", "9d", 0.5, 0, 0.5], ["Tl", "9e", 0.5, 0, 0], ["Mn", "3b", 0, 0, 0.5], ["Br", "6c", 0, 0, 0.2476], ["Br", "18h", 0.1389, 0.8611, 0.5686]]}}, "notes_on_the_results": {"notes": ["Another state ties with parallel spins, which are shown by convention.", "Through its 6 Br, Tl shares edges with 4 Tl and 2 Mn. Through its 6 Br, Mn shares edges with 6 Tl. That count leaves out K.", "The magnetic order is undecided, since the lowest states are too close to rank with confidence. The spins lie 9.1 Å or more apart and hardly couple, so they would be paramagnetic at all but the lowest temperatures.", "Occupations of the d shells' natural orbitals, out of 1 for each spin, with U = 1.7 eV on Mn: Mn, majority 1.00 × 5 and minority 0.09 × 2, 0.02 × 3.", "The band gap runs from the top of the valence bands at the zone-boundary point k = (0, 0, 1.5) in the minority spin to the bottom of the conduction bands at the zone-boundary point k = (0, 0, 1.5) in the other. The least direct gap within one spin lies at the zone-boundary point k = (0, 0, 1.5). Here k is in the reciprocal axes of the conventional cell."]}, "run_times": {"relaxation_and_ground_state": ["The learned potential PET-OMat, first guess at the structure, which DFT may not use (15 atoms): 11 s on 4 vCPUs (AMD EPYC).", "Our DFT code, r²SCAN+U+rVV10 single point, 3 runs (15 atoms, spin-polarised): from 18 s (16 k-points, light settings) to 25 s (32 k-points, light settings) on 4 vCPUs (Intel Xeon), summing to 65 s.", "Our DFT code, r²SCAN+U+rVV10 single point, 3 runs (30 atoms, spin-polarised, light settings): from 7 s to 41 s (both of those: 16 k-points) on 16 vCPUs (Intel Xeon), summing to 60 s.", "Our DFT code, r²SCAN+U+rVV10 relaxation, 3 runs (spin-polarised): from 11 s (15 atoms, 4×4×4 k-mesh, 2 steps) to 17 s (30 atoms, 32 k-points, 2 steps) on 16 vCPUs (Intel Xeon), summing to 41 s.", "Our DFT code, r²SCAN+U+rVV10 single point with band energies, 3 runs (15 atoms, spin-polarised): from 7 s (16 k-points, bands at 9 k-points) to 18 s (4×4×4 k-mesh, bands at 19 k-points) on 16 vCPUs, summing to 35 s.", "Our DFT code, r²SCAN+U+rVV10+SOC single point with band energies, 2 runs (15 atoms, 16 k-points): 18 s (bands at 9 k-points) and 25 s (with a search for the band edges over many further k-points) on 16 vCPUs (Intel Xeon).", "Together these used 53 vCPU-minutes."]}}